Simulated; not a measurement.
{"formula": "SrZrO3", "space_group": "Pnma", "property": "point defect", "of": {"defect": "N on O's site", "site": ["O", "8d", 0.2147, 0.5393, 0.7145]}, "method": {"name": "r²SCAN supercell at one k-point, searched from several starting structures in PBEsol, relaxed in VASP, given its energies by single points in our DFT code, corrected for its size, and set against HSE06's band edges, with VASP's changes of energy in a larger supercell of 200 atoms", "program": "VASP 6.6.1 for the supercells' structures, with our DFT code for their energies, our DFT code for the band edges and the permittivity, and pydefect 0.10.1 for the correction", "known_error": "Twenty-four acceptors' levels were 0.26 eV from measured ones on average, and mostly too deep; formation energies were 0.5 eV off for Schottky and Frenkel pairs, nearly all in halides, and a like calculation of neutral oxygen vacancies was 0.8 eV off; those tests had no larger supercell, with which 21 acceptors' error fell from 0.22 to 0.16 eV. All those tests but the oxygen vacancies' had VASP's energies for the supercells, and not our DFT code's. The cells weren't relaxed again in our DFT code, which would usually change the energies only slightly. A capture's relaxation and emission peak are more sensitive to that."}, "notes": ["The remaining notes are on the crystal's structure and ground state.", "The gap in r²SCAN is typically 20 to 30% too narrow, by our tests."], "caution": "Some of these results are doubtful; see the notes after them.", "structure": {"cell": {"a": 5.839, "b": 8.209, "c": 5.794}, "sites": [["Sr", "4c", 0.0303, 0.25, 0.4933], ["Zr", "4a", 0, 0, 0], ["O", "4c", 0.4814, 0.25, 0.5744], ["O", "8d", 0.2147, 0.5393, 0.7145]], "relaxed_in": "r²SCAN", "starting_structure": "a measured one from the Crystallography Open Database"}, "values": {"host_band_gap_eV": 5.31, "stable_charges": [3, 2, 0, -1], "further_charges_may_be_stable": true, "transition_levels": [{"charges": "+3/+2", "above_valence_band_eV": 1.41, "below_conduction_band_eV": 3.9}, {"charges": "+2/0", "above_valence_band_eV": 1.89, "below_conduction_band_eV": 3.42}, {"charges": "0/-1", "above_valence_band_eV": 2.14, "below_conduction_band_eV": 3.18}], "formation_energy_with_fermi_level_at_valence_band_top_eV": {"+3": -3.09, "+2": -1.67, "+1": 0.38, "0": 2.11, "-1": 4.25}, "formation_energy_with_fermi_level_in_mid_gap_eV": 1.59, "growth_for_these_energies": {"favours_the_defect": "most", "chemical_potentials_from_elements_at_0_K_eV": {"N": -1.03, "O": -4.54}, "in_equilibrium_with": ["N₂ gas at 1000 K and 1 bar", "solid SrO from the Materials Project", "solid SrZr₄N₆ from Alexandria"]}, "unpaired_electrons": {"+3": null, "+2": 1, "0": 1, "-1": 0}, "capture_of_a_carrier": {"charge_before": 0, "captures": "electron", "zero_phonon_line_eV": 3.17, "relaxation_energy_eV": null, "mean_phonon_energy_meV": null, "huang_rhys_factor": null, "classical_barrier_to_nonradiative_capture_eV": null, "emission_peak_if_radiative_eV": null, "emission_width_at_300_K_eV": null}}, "ground_state": {"method": "r²SCAN", "program": "our DFT code", "energy_above_hull_meV_per_atom": 0, "magnetic_order": "none"}, "notes_on_the_results": {"notes": ["Charges from +3 to −1 were calculated, in a supercell of 80 atoms whose images lie 11.6 Å apart. There, at one mean-value k-point, away from Γ, VASP relaxed 84 defect structures with PBEsol, and then, with r²SCAN, the best at each charge that the defect held. A relaxation stops, often at its first step in the second functional, once it is predicted to gain under 4 meV more in the first or 8 meV in the second, and that gain is counted. One that runs out of steps may have up to 50 meV left. The size correction (after Kumagai and Oba) uses a static permittivity of 33 to 38 by axis. Each of two sites of O had its own search through the charges. The numbers here are for the site O2, on which the defect costs least in r²SCAN, to within 0.05 eV, at a charge of 0.", "Aligned by the mean electrostatic potential, HSE06's valence-band top lies 0.74 eV below r²SCAN's, and its conduction-band bottom 0.29 eV above r²SCAN's, whose gap is 4.28 eV with the supercell's settings. Unless it is said below, a deep level stays put while those edges move, so its depth changes by that edge's shift.", "The formation energies and levels are from single points in our DFT code with r²SCAN, at the same k-point, on the structures that VASP relaxed: the perfect cell's and the defect's at charges of +3, +2, +1, 0 and −1. The elements' energies are our DFT code's too, as the chemical potentials are. The structures, the spins, the orbitals that decide which states count, the changes in the larger supercell and the relaxation that follows a capture are VASP's. So are r²SCAN's own gap and band edges above. Any other structure's energy is VASP's, plus the two codes' difference at the nearest of those charges.", "With r²SCAN, VASP also relaxed the states that are stable or nearly so in a larger supercell, of 200 atoms whose images lie 15.4 Å apart, and corrected them likewise. That changed their energies by −0.05 eV at +3, +0.02 eV at +2, −0.05 eV at +1, 0.00 eV at 0 and +0.01 eV at −1. The results include those changes, while the structures, the relaxation that follows a capture and any other state's energy are the first cell's. Counting from the valence-band top, the first cell alone gave (+3/+2) at 1.34 eV; (+2/0) at 1.90 eV; (0/−1) at 2.13 eV.", "The level (+2/0) takes more than one electron at once (negative U), and there the charge +1 lies 0.16 eV higher.", "At a charge of −1, it has 2 Zr at 2.04 Å and 1 Sr at 2.57 Å, where O had 2 Zr at 2.10 Å and 1 Sr at 2.55 Å. At a charge of 0, with one unpaired electron and 73% of the atoms' spin on one N, it has 2 Zr at 2.17 Å and 2 Sr at 2.62 to 2.80 Å, where O had 2 Zr at 2.10 Å and 2 Sr at 2.55 to 2.80 Å. At a charge of +2, with one unpaired electron and 62% of the atoms' spin on one N, it has 1 O at 1.39 Å and 1 Zr at 2.23 Å, where O had 2 Zr at 2.10 Å and 1 Sr at 2.55 Å (of which 1 Sr is now 2.96 Å away and 1 Zr is now 2.30 Å away), and lies 0.4 Å off the site, and one O atom has moved 1.2 Å towards the defect's site. At a charge of +3, it has 2 O at 1.48 Å, 1 Zr at 2.09 Å and 1 Sr at 2.47 Å, where O had 2 Zr at 2.10 Å and 1 Sr at 2.55 Å (of which 1 Zr is now 4.06 Å away), and lies 1.9 Å off the site.", "At a charge of 0 the defect can capture an electron from the conduction-band bottom, which frees 3.17 eV. The energy that the atoms then give to phonons is too sensitive to the small forces that were left on the initial structure, so it isn't given, and nor is what follows from it. Any error in HSE06's gap passes into these energies.", "The spin isn't settled, since in the first supercell, with two unpaired electrons the charge of +3 lies only about 0.06 eV higher than with none.", "The levels on the other site are only for information, and are from r²SCAN's energies in the first supercell, counted from HSE06's valence-band top. On O1 it costs 0.05 eV more in mid-gap, and has (+3/+2) at 1.36 eV; (+2/0) at 1.89 eV; (0/−1) at 2.16 eV.", "N₂ and O₂ are taken as no richer than at 1000 K and 1 bar, and all else is at 0 K. With the Fermi level less than 1.03 eV above the valence-band top, or less than 1.07 eV below the conduction-band bottom, its energy is below zero, so it would form until it had pushed the Fermi level back.", "No charge more positive than +3 was calculated, though it may reach one, so a level may be missing, and the formation energy too high. Each charge's spin was chosen at a k-point that splits degenerate levels, and in PBEsol unless another came close there, so a higher one may be the true one. Only the nearest neighbours are listed, so longer bonds may be left out. An element's sites are numbered in the order in which the structure lists them. HSE06 often makes so wide a gap too narrow, by a few tenths of an eV or, in the widest, by over 2 eV, so levels may lie further from one edge or both than is given, and one just inside the true gap may be missed. The edges' error also passes into the formation energies of charged states, and of those with a shallow or localised carrier."]}, "run_times": {"this_property": ["Our DFT code, r²SCAN single point, 7 runs: from 6 s (20 atoms, 36 k-points) to 85 s (80 atoms, 1 k-point, spin-polarised) on 4 vCPUs (Intel Xeon), summing to 5.7 min.", "Our DFT code, HSE06 single point with band energies (20 atoms, 24 k-points, bands at 7 k-points): 3.4 min on 16 vCPUs (Intel Xeon).", "Our DFT code, r²SCAN single point with band energies (20 atoms, 64 k-points, bands at 4 k-points): 8 s on 4 vCPUs (AMD EPYC 9R45).", "Our DFT code, r²SCAN DFPT Γ-point phonons, permittivity and Born charges with their ground state (20 atoms, 36 k-points, further k-points of its own for the field's response): 36 s on 16 vCPUs (Intel Xeon).", "pydefect, finite-size charge corrections, 93 runs: 1 to 3 s each on 4 vCPUs, summing to 3.4 min.", "Its runs, timed or not, include those on the perfect crystal, and any on an element, but not those behind its hull of competing phases."]}}